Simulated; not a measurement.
{"formula": "BaPr2FeS5", "space_group": "I4/mcm", "property": "electric field gradients and quadrupole couplings", "method": {"name": "r²SCAN", "program": "our DFT code", "known_error": "In our tests on 74 crystals, none a known magnet or with a U, 83 quadrupole couplings lay typically 10% from the measured ones, but small ones can be far off, and in four salts with nearly degenerate d orbitals Fe's Mössbauer splittings were mostly 1.6 to 3 times too large."}, "notes": ["The gradients are for atoms at rest. Vzz is the tensor's principal value of largest size. A coupling is the size of eQVzz/h, for the isotope's tabulated quadrupole moment Q (Stone, IAEA, INDC(NDS)-0833, 2021). A site's number counts its element's sites in the structure's order.", "The gradients are those of the magnetic state, whose order, uneven filling of the orbitals or slight distortion can give a site a gradient or an asymmetry that the structure's symmetry forbids. Where it makes a site's atoms differ, the largest is given. An NQR line leaves out the hyperfine field of that order, which would split it.", "Any hyperfine field from the 4f moments of Pr is left out.", "The remaining notes are on the crystal's structure and ground state.", "Pr is calculated as trivalent, with its 4f electrons held in the core, so their moment and levels are left out. Its PAW file is pslibrary's, regenerated with an added f projector that was set by agreement with VASP.", "r²SCAN can choose the wrong magnetic order, or give one to a crystal that really has none."], "caution": "Some of these results are doubtful; see the notes after them.", "values": {"sites": {"Ba": {"Vzz_1e21_V_per_m2": -3.95, "asymmetry": 0.0, "isotope": "137Ba", "quadrupole_coupling_size_MHz": 22.5, "highest_NQR_line_MHz": 11.3}, "Pr": {"Vzz_1e21_V_per_m2": null}, "Fe": {"Vzz_1e21_V_per_m2": -4.22, "asymmetry": 0.0}, "S1": {"Vzz_1e21_V_per_m2": -2.92, "asymmetry": 0.02, "Vzz_axis": "along c", "isotope": "33S", "quadrupole_coupling_size_MHz": 4.9, "highest_NQR_line_MHz": 2.45}, "S2": {"Vzz_1e21_V_per_m2": 1.79, "asymmetry": 0.15, "Vzz_axis": "along c", "isotope": "33S", "quadrupole_coupling_size_MHz": 3.01, "highest_NQR_line_MHz": 1.51}}}, "structure": {"cell": {"a": 7.943, "c": 13.522}, "sites": [["Ba", "4a", 0, 0, 0.25], ["Pr", "8h", 0.1618, 0.6618, 0], ["Fe", "4b", 0, 0.5, 0.25], ["S", "4c", 0, 0, 0], ["S", "16l", 0.1484, 0.6484, 0.3633]], "relaxed_in": "r²SCAN", "starting_structure": "a calculated one from the Materials Project"}, "ground_state": {"method": "r²SCAN", "program": "our DFT code", "energy_above_hull_meV_per_atom": 11, "magnetic_order_without_4f_moments": "antiferromagnetic"}, "notes_on_the_results": {"notes": ["In 10²¹ V/m², Vzz comes out as +3.01 (asymmetry 0.85) at Pr. That isn't given as a value, since the 4f electrons are frozen as a round shell, which leaves out their own gradient.", "By Löwdin's projections, S1's p orbital along the axis of Vzz holds 1.67 electrons, and the two across it 1.57 each on average; S2's p orbital along the axis of Vzz holds 1.58 electrons, and the two across it 1.63 each on average. These counts move charge from anions to cations, so they compare only between sites with like neighbours, and to about 0.03 electron. In our tests an imbalance of under 0.2 electron followed the gradient poorly.", "Where the asymmetry is near 1, Vzz's sign and axis say little.", "The remaining notes are on the crystal's structure and ground state.", "Calculated moments can open a gap as narrow as this crystal's in one that is really a metal, as r²SCAN's do in TaSe₂, though a real gap may also be wider."]}, "run_times": {"this_property": ["Our DFT code, r²SCAN single point with electric field gradients (36 atoms, 128 k-points, spin-polarised): 87 s on 16 vCPUs (AMD EPYC).", "Our DFT code, r²SCAN single point (36 atoms, 128 k-points, spin-polarised): 1.9 min on 16 vCPUs (AMD EPYC).", "Together these used 53 vCPU-minutes."]}}